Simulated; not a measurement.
{"formula": "TaPd4Zn5", "space_group": "P4/mmm", "property": "electric field gradients and quadrupole couplings", "method": {"name": "r²SCAN", "program": "our DFT code", "known_error": "In our tests on 74 crystals, 83 quadrupole couplings of various elements lay typically 10% from the measured ones, and within 25% four times in five, though small ones can be far off."}, "notes": ["The gradients are for atoms at rest. Vzz is the tensor's principal value of largest size. A coupling is the size of eQVzz/h, for the isotope's tabulated quadrupole moment Q (Stone, IAEA, INDC(NDS)-0833, 2021). A site's number counts its element's sites in the structure's order.", "Spin–orbit coupling is left out, which can move the gradients at and beside Ta. In our tests it moved some heavy elements' by next to nothing, and Bi's in Bi₂Se₃ by over half."], "caution": "Some of these results are doubtful; see the notes after them.", "structure": {"cell": {"a": 2.903, "c": 16.96}, "sites": [["Ta", "1a", 0, 0, 0], ["Pd", "2g", 0, 0, 0.2096], ["Pd", "2g", 0, 0, 0.4028], ["Zn", "1d", 0.5, 0.5, 0.5], ["Zn", "2h", 0.5, 0.5, 0.1125], ["Zn", "2h", 0.5, 0.5, 0.3053]], "relaxed_in": "r²SCAN", "starting_structure": "a calculated one from the Alexandria database"}, "values": {"sites": {"Ta": {"Vzz_1e21_V_per_m2": 20.4, "asymmetry": 0.0, "isotope": "181Ta", "quadrupole_coupling_size_MHz": 1563, "highest_NQR_line_MHz": 335}, "Pd1": {"Vzz_1e21_V_per_m2": 3.48, "asymmetry": 0.0, "isotope": "105Pd", "quadrupole_coupling_size_MHz": 55.5, "highest_NQR_line_MHz": 16.6}, "Pd2": {"Vzz_1e21_V_per_m2": 3.47, "asymmetry": 0.0, "isotope": "105Pd", "quadrupole_coupling_size_MHz": 55.4, "highest_NQR_line_MHz": 16.6}, "Zn1": {"Vzz_1e21_V_per_m2": -1.47, "asymmetry": 0.0, "Vzz_axis": "along c", "isotope": "67Zn", "quadrupole_coupling_size_MHz": 4.34, "highest_NQR_line_MHz": 1.3}, "Zn2": {"Vzz_1e21_V_per_m2": -2.57, "asymmetry": 0.0, "Vzz_axis": "along c", "isotope": "67Zn", "quadrupole_coupling_size_MHz": 7.59, "highest_NQR_line_MHz": 2.28}, "Zn3": {"Vzz_1e21_V_per_m2": -1.33, "asymmetry": 0.0, "Vzz_axis": "along c", "isotope": "67Zn", "quadrupole_coupling_size_MHz": 3.91, "highest_NQR_line_MHz": 1.17}}}, "ground_state": {"method": "r²SCAN", "program": "our DFT code", "energy_above_hull_meV_per_atom": 45, "magnetic_order": "none"}, "notes_on_the_results": {"notes": ["The gradient at Pd1 and Pd2 is what is left of large parts that cancel. In our repeats of gradients over 0.3 × 10²¹ V/m² that passed our other checks, our DFT code's and VASP's sizes differed by over a quarter at 3 of 36 sites of Pd and 12 of 55 of Pt.", "At Ta, Pd1 and Pd2, a coarser mesh of k-points may change the gradient by up to a quarter, or by 0.04 × 10²¹ V/m² where it is small."]}, "run_times": {"this_property": ["Our DFT code, r²SCAN single point with electric field gradients (10 atoms, 2,904 k-points): 20 s on 16 vCPUs (AMD EPYC).", "Our DFT code, r²SCAN single point with electric field gradients (10 atoms, 1,296 k-points): 38 s on 4 vCPUs (AMD EPYC).", "Together these used 7.9 vCPU-minutes."]}}